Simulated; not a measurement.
{"formula": "Zr2Rh6B", "space_group": "Fm-3m", "property": "electric field gradients and quadrupole couplings", "method": {"name": "r²SCAN", "program": "dft", "known_error": "In our tests on 74 crystals, 83 quadrupole couplings of various elements lay typically 10% from the measured ones, and within 25% four times in five, though small ones can be far off."}, "notes": ["The gradients are for atoms at rest. Vzz is the tensor's principal value of largest size."], "structure": {"cell": {"a": 8.015}, "sites": [["Zr", "8c", 0.25, 0.25, 0.25], ["Rh", "24e", 0.2571, 0, 0], ["B", "4a", 0, 0, 0]], "relaxed_in": "r²SCAN", "starting_structure": "a calculated one, made by putting other elements into a structure from the Materials Project or the Crystallography Open Database and relaxing it with the learned potential PET-OMat"}, "values": {"sites": {"Zr": {"Vzz_1e21_V_per_m2": 0.0}, "Rh": {"Vzz_1e21_V_per_m2": -3.1, "asymmetry": 0.0, "Vzz_axis": "along ⟨100⟩ (towards a neighbouring B)"}, "B": {"Vzz_1e21_V_per_m2": 0.0}}}, "ground_state": {"method": "r²SCAN", "program": "dft", "energy_above_hull_meV_per_atom": 0, "magnetic_order": "none"}, "notes_on_the_results": {"notes": ["Among the atoms of Rh, Vzz lies along 3 different directions.", "By Löwdin's projections, Rh's d orbitals hold 8.27 electrons, and dxy + dx²−y² − (dxz + dyz)/2 − dz² is +0.19, with z along the axis of Vzz. These counts move charge from anions to cations, so they compare only between sites with like neighbours, and to about 0.03 electron. A positive imbalance makes Vzz more positive, but uneven p orbitals, which aren't counted, often outweigh it."]}, "run_times": {"this_property": ["r²SCAN single point with electric field gradients, 2 runs (9 atoms): 12 s (11×11×11 k-mesh) and 20 s (15×15×15 k-mesh) on 4 vCPUs (AMD EPYC).", "r²SCAN single point (9 atoms, 9×9×9 k-mesh): 10 s on 4 vCPUs (AMD EPYC).", "Together these used 2.8 vCPU-minutes."]}}